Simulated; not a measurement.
{"formula": "Fe", "space_group": "Im-3m", "property": "the elastic constants, and the bulk, shear and Young's moduli", "method": {"name": "small strains, starting from the crystal as relaxed in BEEF-vdW", "program": "VASP 6.6.1", "run_in": "BEEF-vdW", "as_run": ["VASP strained the relaxed crystal, in BEEF-vdW."], "in_general": "The cell is strained slightly along each independent direction, its atoms are relaxed, and the elastic constants are read from the stresses, in the ground state's own method and magnetic order. The moduli are Hill's means for a dense polycrystal at 0 K. They say how a perfect crystal gives at first, and nothing of when it yields or breaks. Our DFT code, VASP or ABINIT gives the forces and stresses, and our own scripts fit the constants to them. Outside our DFT code they also relax the atoms, and they correct VASP's stress for its cutoff."}, "notes": ["VASP strained the relaxed crystal, in BEEF-vdW."], "caution": "Some of these results are doubtful; see the notes after them.", "values": {"bulk_modulus_in_GPa": null, "shear_modulus_in_GPa": null, "Young's_modulus_in_GPa": null}, "structure": {"cell": {"a": 2.858}, "sites": [["Fe", "2a", 0, 0, 0]], "relaxed_in": "BEEF-vdW", "starting_structure": "a measured one from the Crystallography Open Database"}, "notes_on_the_results": {"notes": ["Stiffness: no reliable result. A strained cell lies 0.8 meV per atom lower than it would if its stress were linear in the strain, so the stresses give no reliable elastic constants. That can happen where a strain lets an open shell's orbitals or spins settle into another state, or where the crystal is near an instability.", "A linear fit to the stresses all the same gives, in GPa, C₁₁ = 181, C₁₂ = 97.2, C₄₄ = 69.9 (atoms relaxed under strains of about 2%). Hill's mean of those gives a bulk modulus of 125 GPa and a shear modulus of 57.0 GPa. These numbers may be far off, and don't count as results."]}, "run_times": {"this_calculation": ["The learned potential PET-OMat, finite-difference Hessian to precondition DFT's relaxation, 3 runs (1 atom): 1 s each on 4 vCPUs (AMD EPYC), summing to 3 s.", "VASP, BEEF-vdW relaxation in a fixed cell for the elastic constants, 2 runs (1 atom, 33×33×33 k-mesh, spin-polarised, 1 step): 78 s to 3.8 min each on 16 vCPUs (Intel Xeon).", "VASP, BEEF-vdW relaxation in a fixed cell for the elastic constants (1 atom, 33×33×33 k-mesh, spin-polarised, 1 step): 3.5 min on 32 vCPUs (AMD EPYC).", "Together these used 3.2 vCPU-hours."]}}